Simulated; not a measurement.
{"formula": "NaBaP3O9", "space_group": "P2_12_12_1", "property": "an insulator's quasiparticle gap, as photoemission measures it", "method": {"name": "G₀W₀, starting from the crystal as relaxed in r²SCAN", "program": "dft", "settings": {"start": "PBE"}, "as_run": ["G₀W₀ from PBE, by the DFT code, on the structure that r²SCAN relaxed in the DFT code, with the screening's full dependence on frequency and without spin–orbit coupling or phonons."], "by_quantity": ["band gap, least direct gap: G₀W₀ from PBE"], "in_general": "One step of many-body perturbation theory corrects a starting functional's band edges for screened exchange and correlation. Excitons, phonons and spin–orbit coupling, which usually lower absorption edges, are left out. Started from r²SCAN it averaged 0.1 eV above 24 simple solids' measured gaps, and started from HSE06 0.3, scattering by 0.2. From r²SCAN, shallow filled d levels left gaps too narrow, by 1.4 eV in CuCl and 0.5 in ZnO, probably partly because our basis is incomplete. The DFT code calculates the quasiparticle levels. Our own scripts extrapolate them in plane waves and k-points, interpolate the corrections onto the crystal's denser bands, and for heavy atoms may estimate spin–orbit coupling from its effect in r²SCAN.", "caveats": ["One step of GW depends on its start. From PBE it usually leaves gaps too narrow, most with shallow filled d levels, or where it more than doubles PBE's gap."]}, "notes": ["G₀W₀ from PBE, by the DFT code, on the structure that r²SCAN relaxed in the DFT code, with the screening's full dependence on frequency and without spin–orbit coupling or phonons."], "caution": "Some of these results are doubtful; see the notes after them.", "values": {"band_gap_by_G₀W₀_from_PBE_in_eV": 8.95, "least_direct_gap_by_G₀W₀_from_PBE_in_eV": 8.95, "excess_of_the_least_direct_gap_over_the_band_gap_by_G₀W₀_from_PBE_in_eV": 0}, "structure": {"cell": {"a": 5.773, "b": 11.09, "c": 12.32}, "sites": [["Na", "4a", 0.102, 0.0245, 0.3647], ["Ba", "4a", 0.0965, 0.3925, 0.4176], ["P", "4a", 0.09, 0.2996, 0.6854], ["P", "4a", 0.1022, 0.6512, 0.6438], ["P", "4a", 0.115, 0.9121, 0.6292], ["O", "4a", 0.0106, 0.0611, 0.9275], ["O", "4a", 0.0218, 0.999, 0.5481], ["O", "4a", 0.0846, 0.1805, 0.7593], ["O", "4a", 0.0816, 0.4028, 0.7766], ["O", "4a", 0.1062, 0.7785, 0.58], ["O", "4a", 0.1224, 0.8038, 0.8846], ["O", "4a", 0.1576, 0.062, 0.1807], ["O", "4a", 0.169, 0.3741, 0.1943], ["O", "4a", 0.1845, 0.6931, 0.1271]], "relaxed_in": "r²SCAN", "starting_structure": "a measured one from the Crystallography Open Database"}, "notes_on_the_results": {"notes": ["Band gap by G₀W₀: 8.95 eV, direct, at Γ. Other k-points, in another valley or along a flat band, lie so near an edge in energy that whether the gap is direct is too close to tell. Taken at face value, the valence band is about as high at the zone-boundary point k = (0.5, 0, 0.5) as at Γ. Here k is in the reciprocal axes of the conventional cell.", "In PBE, G₀W₀'s two edge states lie 5.65 eV apart. With bare exact exchange in place of PBE's exchange and correlation they would lie 16.2 eV apart, so screening takes back 7.2 eV. The quasiparticles' weights Z are 0.80 at the top and 0.86 at the bottom.", "Convergence: 8 k-points, with the screening and the empty bands cut off at 100 eV, give an unconverged 8.40 eV. Extrapolating the mesh, from 4 and 8 points, changes that by 0.00 eV. Extrapolating the basis, by runs with harder PAW files and cutoffs of up to 260 eV on a coarser mesh, and by a remainder that is fitted to higher cutoffs in small cells, changes it by +0.56 eV. The numerical error is about ±0.09 eV, mostly from the basis.", "Spin–orbit coupling changes r²SCAN's gap by under 0.02 eV."], "on_the_method": {"caveats": ["The numerical error is about ±0.09 eV, mostly from the basis."], "uncertainty_of_the_calculation": {"band gap": "0.09 eV"}}}, "run_times": {"this_calculation": ["G₀W₀@PBE quasiparticle energies with their ground state, 3 runs (56 atoms): from 4.5 min (2 k-points, 1,967 bands, 100 eV screening cutoff) to 28 min (4 k-points, 1,967 bands, 100 eV screening cutoff) on 16 vCPUs, summing to 46 min.", "G₀W₀@PBE quasiparticle energies with their ground state, 3 runs (56 atoms): from 15 min (2 k-points, 3,972 bands, 165 eV screening cutoff) to 63 min (2 k-points, 7,684 bands, 260 eV screening cutoff) on 60 vCPUs (AMD EPYC), summing to 2.2 h.", "r²SCAN single point with band energies, 2 runs (56 atoms, 12 k-points): 13 s (bands at 2 k-points) and 17 s (bands at 3 k-points) on 16 vCPUs (AMD EPYC).", "r²SCAN+SOC single point with band energies (56 atoms, 12 k-points, with a search for the band edges over many further k-points): 1.9 min on 16 vCPUs (AMD EPYC).", "Together these used 144 vCPU-hours."]}}